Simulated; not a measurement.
{"formula": "Pt2Cu5Ga", "space_group": "Pbam", "property": "orbital make-up of the electronic states", "method": {"name": "r²SCAN, with Löwdin's projections of the states", "program": "our DFT code", "known_error": "In our tests on 61 crystals, our DFT code and VASP agreed within 0.05 eV on a centre and 1 point on a share nine times in ten, but another choice of orbitals often changes a share by 10 to 60% of itself, and typically moves a centre by 0.1 eV, or by 0.3 for an early metal's d and 0.7 for a metal's p."}, "notes": ["Our DFT code projects the states on free atoms' orbitals, made orthogonal by Löwdin's method, and our own script averages over energy, so counts and shares are approximate.", "A shell's centre is the mean energy of the middle 80% of its filled states, over all its element's atoms, and its marks are the means around their 10% and 90% points. Its count includes its share of the bonds, so a formally empty shell has one too.", "Energies are from the Fermi level, and states are counted down to −12 eV, or −17 for Ga 4s and Ga 4p. A shell may have gaps between its marks, so its centre is a mean and needn't be a level. Weight in a distant band can pull a mark far out, and the centre too.", "Densities of states are of both spins, and are converged to about 5%, except beside narrow peaks and in dips. Those at the Fermi level are averaged over about 0.1 eV, so beside a steep edge they take in its tail.", "The rest of the states lies in shells that aren't named, such as most elements' outer s, or in no orbital, as between the atoms. Most metals' empty p shells aren't projected on, so their neighbours' counts and shares take in part of that weight.", "These states are calculated without spin–orbit coupling, which would split Pt 5d."], "structure": {"cell": {"a": 5.262, "b": 10.514, "c": 3.696}, "sites": [["Pt", "4g", 0.2324, 0.3792, 0], ["Cu", "2b", 0, 0, 0.5], ["Cu", "4g", 0.2289, 0.1309, 0], ["Cu", "4h", 0.0188, 0.7518, 0.5], ["Ga", "2d", 0, 0.5, 0.5]], "relaxed_in": "r²SCAN", "starting_structure": "a calculated one from the Alexandria database"}, "values": {"filled_shells": {"Pt 5d": {"electrons_per_atom": 9.2, "centre_eV": -3.77, "lower_mark_eV": -5.8, "upper_mark_eV": -1.5}, "Cu 3d": {"electrons_per_atom": 9.8, "centre_eV": -2.93, "lower_mark_eV": -4.7, "upper_mark_eV": -1.6}, "Ga 4s": {"electrons_per_atom": 1.3, "centre_eV": -7.61, "lower_mark_eV": -10.1, "upper_mark_eV": -1.6}, "Ga 4p": {"electrons_per_atom": 2.5, "centre_eV": -4.76, "lower_mark_eV": -7.7, "upper_mark_eV": -1.0}}, "states_at_the_fermi_level_per_eV_per_atom": 0.21, "mean_states_per_eV_per_atom_in_ranges_from_the_fermi_level": {"−1.5 to 0 eV": 0.49, "−0.3 to 0 eV": 0.21, "0 to 0.3 eV": 0.26, "0 to 1.5 eV": 0.29}, "shares_at_the_fermi_level_percent": {"Cu 3d": 22, "Pt 5d": 22, "Ga 4p": 17, "Ga 4s": 3, "the rest": 36}, "states_at_the_fermi_level_per_eV_per_atom_of_its_element": {"Pt 5d": 0.19, "Cu 3d": 0.077, "Ga 4s": 0.053, "Ga 4p": 0.29}}, "ground_state": {"method": "r²SCAN", "program": "our DFT code", "energy_above_hull_meV_per_atom": 0, "magnetic_order": "none"}, "notes_on_the_results": {"notes": ["Within 1.5 eV of the Fermi level the density of states, per eV and atom and averaged over about 0.1 eV, is highest (1.61) at the lower end of that range. Within 1.5 eV of the Fermi level it is lowest (0.20) at −0.30 eV."]}, "run_times": {"this_property": ["Our DFT code, r²SCAN single point with density of states (16 atoms, 280 k-points, 1,638-point k-mesh for the density of states): 39 s on 16 vCPUs (AMD EPYC)."]}}